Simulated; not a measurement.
{"formula": "BaAg2SiTe2S2", "space_group": "C2", "property": "relaxed structure and formation energy", "method": {"name": "r²SCAN+rVV10", "program": "dft"}, "notes": ["DFT took every step of the relaxation. No distortion of lower symmetry was looked for, except any that an order of spins or orbitals brings, so the crystal may be unstable against one.", "The values with spin–orbit coupling rest on a further run, with no atom moved. All the others leave it out.", "The hull is built from a list of measured and predicted phases of these elements, in the same method. Most of those were relaxed by a learned potential and then loosely by DFT, which in a few left the potential's cell as it was.", "In our tests the cohesive energies of 22 transition metals missed by 0.4 eV per atom on average, and a compound carries its elements' errors in proportion.", "The formation energy is relative to fcc Ag, bcc Ba, diamond Si, trigonal Te and orthorhombic S₈.", "Our list of phases has no other structure of this formula, so none was compared.", "r²SCAN+rVV10 puts Cu's and Ag's filled d levels too high, so such a compound's gap is typically 0.6 to 1.1 eV too narrow, and can close."], "caution": "Some of these results are doubtful; see the notes after them.", "values": {"formation_energy_eV_per_atom": -0.806, "energy_above_hull_meV_per_atom": 88, "cohesive_energy_eV_per_atom": 3.87, "band_gap_eV": 0.72, "gap_is_direct": true, "least_direct_gap_eV": 0.72, "density_g_per_cm3": 5.35, "volume_Å3_per_atom": 27.17, "magnetic_order": "none", "formation_energy_with_spin_orbit_eV_per_atom": -0.801, "band_gap_with_spin_orbit_eV": 0.72, "least_direct_gap_with_spin_orbit_eV": 0.72, "dimensions_of_bonding": 3, "is_polar": true, "nearest_neighbours_Å": {"Si–S": 2.13, "Si–Te": 2.52, "Ag–S": 2.53, "Ba–S": 3.3}, "neighbours": {"Ag": "2 S at 2.53 and 2.73 Å, 3 Te (1 at 2.73, 1 at 3.19 and 1 at 3.57 Å) and 1 Ag at 3.16 Å", "Ba": "4 S (2 at 3.30 and 2 at 3.65 Å) and 4 Te (2 at 3.45 and 2 at 3.47 Å) [BaS₄Te₄ triangular dodecahedron]", "Si": "2 S at 2.13 Å (115° apart) and 2 Te at 2.52 Å [SiS₂Te₂ tetrahedron, angles 99 to 115°]", "Te": "1 Si at 2.52 Å, 3 Ag (1 at 2.73, 1 at 3.19 and 1 at 3.57 Å) and 2 Ba at 3.45 and 3.47 Å", "S": "1 Si at 2.13 Å, 2 Ag at 2.53 and 2.73 Å and 2 Ba at 3.30 and 3.65 Å"}, "shortest_distances_of_other_pairs_Å": {"Ag–Si": 3.61, "Ag–Ba": 3.86}, "lowest_mixture_of_other_formulas": [{"formula": "Ba2SiTe2S2", "space_group": "P2_1/m", "share_of_atoms": 0.328, "formation_energy_eV_per_atom": -1.634, "structure_is_from": "OQMD"}, {"formula": "BaSi2S5", "space_group": "Fd-3m", "share_of_atoms": 0.25, "formation_energy_eV_per_atom": -1.289, "structure_is_by_analogy": true}, {"formula": "Ag8SiTe6", "space_group": "Pmn2_1", "share_of_atoms": 0.234, "formation_energy_eV_per_atom": -0.085, "structure_is_from": "Alexandria"}, {"formula": "Ag2Te", "space_group": "P2_1/c", "share_of_atoms": 0.188, "formation_energy_eV_per_atom": -0.081, "structure_is_from": "the Materials Project"}], "energy_above_that_mixture_meV_per_atom": 88, "lower_form_from_a_second_start": {"space_group": "C2", "cell": {"a": 10.837, "b": 7.048, "c": 7.024, "beta": 125.75}, "sites": [["Ag", "4c", 0.2666, 0, 0.2871], ["Ba", "2a", 0, 0.4379, 0], ["Si", "2b", 0, 0.0291, 0.5], ["Te", "4c", 0.136, 0.8088, 0.8457], ["S", "4c", 0.154, 0.1929, 0.4745]]}}, "structure": {"cell": {"a": 10.878, "b": 7.215, "c": 7.08, "beta": 128.52}, "sites": [["Ag", "4c", 0.1823, 0, 0.2177], ["Ba", "2a", 0, 0.4875, 0], ["Si", "2b", 0, 0.0549, 0.5], ["Te", "4c", 0.1485, 0.8276, 0.8441], ["S", "4c", 0.1533, 0.2128, 0.4716]], "relaxed_in": "r²SCAN+rVV10", "before_relaxation": {"source": "a calculated one from the Open Quantum Materials Database", "space_group": "C2", "cell": {"a": 11.027, "b": 7.404, "c": 7.09, "beta": 128.3}, "sites": [["Ag", "4c", 0.1813, 0, 0.2141], ["Ba", "2a", 0, 0.475, 0], ["Si", "2b", 0, 0.0377, 0.5], ["Te", "4c", 0.1502, 0.8171, 0.8498], ["S", "4c", 0.155, 0.1942, 0.4786]]}}, "notes_on_the_results": {"notes": ["Through its 3 Te and 2 S, Ag shares a face with 1 Ba, edges with 1 Ag, 3 Ba and 1 Si, and corners with 6 Ag (Ag–S/Te–Ag 137 to 150°), 1 Ba and 3 Si. Through its 4 Te and 4 S, Ba shares faces with 2 Ag, edges with 6 Ag and 2 Si, and corners with 2 Ag, 8 Ba and 4 Si. Through its 2 Te and 2 S, Si shares edges with 2 Ag and 2 Ba, and corners with 6 Ag and 4 Ba.", "Started from a learned potential's guess instead, DFT relaxes the crystal into another form, with space group C2 and 27.21 Å³ per atom, which is 4 meV per atom lower.", "Neighbours in that form: Ag has 2 S at 2.56 and 2.64 Å and 2 Te at 2.81 and 2.88 Å [AgS₂Te₂, with angles of 93 to 146°]. Ba has 4 S (2 at 3.22 and 2 at 3.84 Å) and 4 Te (2 at 3.47 and 2 at 3.54 Å) [distorted BaS₄Te₄ triangular dodecahedron]. Si has 2 S at 2.12 Å (114° apart) and 2 Te at 2.51 Å [SiS₂Te₂ tetrahedron, angles 104 to 114°]. Te has 1 Si at 2.51 Å, 2 Ag at 2.81 and 2.88 Å and 2 Ba at 3.47 and 3.54 Å. S has 1 Si at 2.12 Å, 2 Ag at 2.56 and 2.64 Å and 2 Ba at 3.22 and 3.84 Å. The shortest Ag–Ba distance is 3.89 Å and Ag–Si 3.90 Å.", "The other values and the later notes are of the crystal, and not of that form.", "No moments survive from a start with parallel spins.", "The band gap is direct, at the zone-boundary point k = (1, 0, 0). Here k is in the reciprocal axes of the conventional cell."], "on_the_method": {"known_error": "On compounds with a large volume per atom in our tests, it missed measured formation enthalpies by 0.06 eV per atom and volumes by 1.7% on average. Its competing phases and elements may have used any of our builds. Put on one zero, their energies agreed within 0.13 meV per atom in nine of ten, but about one magnetic run in fifty ended in another state."}}, "run_times": {"relaxation_and_ground_state": ["The learned potential PET-MAD, first guess at the structure, which DFT may not use (8 atoms): 16 s on 4 vCPUs (AMD EPYC).", "r²SCAN+rVV10 single point, 6 runs (8 atoms): from 17 s (60 k-points) to 32 s (192 k-points) on 4 vCPUs (Intel Xeon), summing to 2.8 min.", "r²SCAN+rVV10 relaxation, 3 runs (8 atoms): from 24 s (3×3×3 k-mesh, 7 steps) to 43 s (48 k-points, 8 steps) on 4 vCPUs (Intel Xeon), summing to 97 s.", "r²SCAN+rVV10 relaxation (8 atoms, 96 k-points, 2 steps): 7 s on 16 vCPUs (AMD EPYC).", "r²SCAN+rVV10 single point with band energies (8 atoms, 108 k-points, bands at 150 k-points): 20 s on 16 vCPUs (Intel Xeon).", "r²SCAN+rVV10 single point with band energies (8 atoms, 108 k-points, bands at 5 k-points): 23 s on 4 vCPUs (Intel Xeon).", "r²SCAN+rVV10+SOC single point with band energies (8 atoms, 60 k-points, bands at 10 k-points): 24 s on 16 vCPUs (Intel Xeon).", "Together these used 34 vCPU-minutes."]}}